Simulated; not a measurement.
{"formula": "ZrRhIn5", "space_group": "P4/mmm", "property": "orbital make-up of the electronic states", "method": {"name": "r²SCAN, with Löwdin's projections of the states", "program": "our DFT code", "known_error": "In our tests on 61 crystals, our DFT code and VASP agreed within 0.05 eV on a centre and 1 point on a share nine times in ten, but another choice of orbitals often changes a share by 10 to 60% of itself, and typically moves a centre by 0.1 eV, or by 0.3 for an early metal's d and 0.7 for a metal's p."}, "notes": ["Our DFT code projects the states on free atoms' orbitals, made orthogonal by Löwdin's method, and our own script averages over energy, so counts and shares are approximate.", "A shell's centre is the mean energy of the middle 80% of its filled states, over all its element's atoms, and its marks are the means around their 10% and 90% points. Its count includes its share of the bonds, so a formally empty shell has one too.", "Energies are from the Fermi level, and states are counted down to −12 eV, or −17 for Zr 4d, In 5s and In 5p. A shell may have gaps between its marks, so its centre is a mean and needn't be a level. Weight in a distant band can pull a mark far out, and the centre too.", "Densities of states are of both spins, and are converged to about 5%, except beside narrow peaks and in dips. Those at the Fermi level are averaged over about 0.1 eV, so beside a steep edge they take in its tail.", "The rest of the states lies in shells that aren't named, such as most elements' outer s, or in no orbital, as between the atoms. Most metals' empty p shells aren't projected on, so their neighbours' counts and shares take in part of that weight.", "These states are calculated without spin–orbit coupling, which would split In 5p."], "values": {"filled_shells": {"Zr 4d": {"electrons_per_atom": 3.3, "centre_eV": -2.3, "lower_mark_eV": -5.8, "upper_mark_eV": -0.5}, "Rh 4d": {"electrons_per_atom": 8.5, "centre_eV": -2.77, "lower_mark_eV": -4.4, "upper_mark_eV": -1.4}, "In 5s": {"electrons_per_atom": 1.0, "centre_eV": -6.35, "lower_mark_eV": -9.2, "upper_mark_eV": -2.9}, "In 5p": {"electrons_per_atom": 2.0, "centre_eV": -3.82, "lower_mark_eV": -8.0, "upper_mark_eV": -1.0}}, "states_at_the_fermi_level_per_eV_per_atom": 0.36, "mean_states_per_eV_per_atom_in_ranges_from_the_fermi_level": {"−1.5 to 0 eV": 0.37, "−0.3 to 0 eV": 0.33, "0 to 0.3 eV": 0.38, "0 to 1.5 eV": 0.6}, "shares_at_the_fermi_level_percent": {"In 5p": 37, "Zr 4d": 33, "Rh 4d": 13, "In 5s": 12, "the rest": 5}, "states_at_the_fermi_level_per_eV_per_atom_of_its_element": {"Zr 4d": 0.83, "Rh 4d": 0.32, "In 5s": 0.062, "In 5p": 0.19}}, "structure": {"cell": {"a": 4.557, "c": 7.295}, "sites": [["Zr", "1a", 0, 0, 0], ["Rh", "1b", 0, 0, 0.5], ["In", "1c", 0.5, 0.5, 0], ["In", "4i", 0, 0.5, 0.2952]], "relaxed_in": "r²SCAN", "starting_structure": "a calculated one from the Alexandria database"}, "ground_state": {"method": "r²SCAN", "program": "our DFT code", "energy_above_hull_meV_per_atom": 5, "magnetic_order": "none"}, "notes_on_the_results": {"notes": ["Within 1.5 eV of the Fermi level the density of states, per eV and atom and averaged over about 0.1 eV, is highest (0.97) at +1.20 eV. It stays above half of that from +0.38 to +1.38 eV. Within 1.5 eV of the Fermi level it is lowest (0.29) at −0.30 eV."]}, "run_times": {"this_property": ["Our DFT code, r²SCAN single point with density of states (7 atoms, 320 k-points, 2,025-point k-mesh for the density of states): 31 s on 4 vCPUs (AMD EPYC)."]}}